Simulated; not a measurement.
{"formula": "La2Ag2GeSi", "space_group": "P3m1", "property": "Bader charges", "method": {"name": "r²SCAN, with Bader's analysis of the density", "program": "our DFT code", "known_error": "In our tests on over 100 crystals, our DFT code's and VASP's mean charges of an element differed by 0.01 e in the median, and by about 0.3 e at most, in perchlorates, where our DFT code's match a calculation with all the electrons."}, "notes": ["Sites are numbered by element in the order of the structure's list, and are given only where an element's atoms differ by 0.05 e or more.", "A Bader charge is not an oxidation state: in a salt it's usually smaller, and in an alloy it also counts how the atoms share the space.", "Our own script averages the atoms' charges, and gives any maximum of the density on a bond between two like atoms of a non-metal or metalloid to those atoms.", "Electrons between the atoms, as in an electride, count as an atom's unless the density has a maximum there."], "structure": {"cell": {"a": 4.517, "c": 8.107}, "sites": [["La", "1a", 0, 0, 0], ["La", "1a", 0, 0, 0.4988], ["Ag", "1b", "1/3", "2/3", 0.243], ["Ag", "1c", "2/3", "1/3", 0.7398], ["Ge", "1b", "1/3", "2/3", 0.7742], ["Si", "1c", "2/3", "1/3", 0.2714]], "relaxed_in": "r²SCAN", "starting_structure": "a calculated one from the Open Quantum Materials Database"}, "values": {"mean_charges_e": {"La": 1.58, "Ag": -0.6, "Ge": -1.01, "Si": -0.97}, "charges_of_unlike_sites_e": {"Ag1": -0.63, "Ag2": -0.56}, "mean_basin_volumes_Å3": {"La": 22.8, "Ag": 23.0, "Ge": 26.1, "Si": 25.7}}, "ground_state": {"method": "r²SCAN", "program": "our DFT code", "energy_above_hull_meV_per_atom": 2, "magnetic_order": "none"}, "run_times": {"this_property": ["Our DFT code, r²SCAN single point with Bader charges (6 atoms, 726 k-points): 27 s on 4 vCPUs (AMD EPYC)."]}}